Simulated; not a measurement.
{"formula": "RbZnCl3", "space_group": "Cmc2_1", "property": "refractive index and optical absorption", "method": {"name": "r²SCAN+rVV10 by independent particles, moved to HSE06's gap, without excitons, local fields, phonons or spin–orbit coupling", "program": "dft", "known_error": "In our tests on 54 crystals with direct gaps over 1.2 eV, it missed the refractive index measured below the gap by 3% on average, while Abbe numbers were about a quarter too high, and absorption near the edge was often only half the measured."}, "notes": ["The onsets rest on HSE06's gap, which is too narrow in such halides, and leave out excitons, which lower a real edge and so take back part of that error. In our tests on five, that gap lay from 1.5 eV under the measured edge of absorption to 0.3 above it.", "The remaining notes are on the crystal's structure and ground state.", "The gap of a halide in r²SCAN+rVV10 is typically 25 to 35% too narrow, by our tests."], "values": {"refractive_index_at_long_wavelengths": 1.68, "electronic_permittivity": 2.81, "refractive_index_at_589_nm": 1.7, "refractive_index_at_589_nm_by_polarisation": {"along a": 1.72, "along b": 1.68, "along c": 1.69}, "birefringence_at_long_wavelengths": 0.033, "birefringence_at_589_nm": 0.036, "abbe_number": 46, "onset_of_direct_absorption_at_1_per_μm_eV": 5.9, "onset_above_band_gap_eV": 0.05, "onset_of_direct_absorption_at_10_per_μm_eV": 6.49, "direct_absorption_at_589_nm_per_μm": 0, "efficiency_of_an_ideal_solar_cell_0.5_μm_thick_by_direct_absorption_percent": 0.0}, "structure": {"cell": {"a": 7.265, "b": 12.691, "c": 5.942}, "sites": [["Rb", "4a", 0, 0.1362, 0], ["Zn", "4a", 0, 0.4282, 0.1207], ["Cl", "4a", 0, 0.3992, 0.5062], ["Cl", "8b", 0.2327, 0.1384, 0.5065]], "relaxed_in": "r²SCAN+rVV10", "starting_structure": "a calculated one from the Alexandria database"}, "ground_state": {"method": "r²SCAN+rVV10", "program": "dft", "energy_above_hull_meV_per_atom": 5, "magnetic_order": "none"}, "notes_on_the_results": {"notes": ["Every transition is moved up by 0.88 eV, which makes the least direct gap 5.85 eV, as in HSE06. That is also its band gap.", "The transition across r²SCAN+rVV10's least direct gap, at Γ, is allowed: its Kane energy 2|p|²/m is 2.75 eV, as a mean over polarisations (8.3 along a, 0.00 along b and 0.00 along c). Another strong transition lies only 0.10 eV higher, and isn't counted.", "Some polarisation reaches 1 per μm at 5.86 eV, and at 5.97 eV all of them do, a spread of 0.12 eV. By axis, it is first reached at 5.86 eV along a, 5.95 eV along b and 5.97 eV along c.", "Up to 13 eV, the mean ε₂, smoothed by 0.1 eV, has peaks of 4.4 at 9.6 eV and 4.2 at 11.0 eV.", "The remaining notes are on the crystal's structure and ground state.", "The crystal's relaxation began in space group P1 with 10 atoms in the primitive cell, and ended within 0.03 Å of the higher symmetry of space group Cmc2_1."]}, "run_times": {"this_property": ["HSE06 single point with band energies (10 atoms, 24 k-points, bands at 4 k-points): 19 s on 16 vCPUs (Intel Xeon).", "r²SCAN+rVV10 single point with independent-particle optics (10 atoms, 64 k-points, 92 bands, k·p interpolation between the k-points): 91 s on 4 vCPUs (Intel Xeon).", "r²SCAN+rVV10 single point with independent-particle optics (10 atoms, 64 k-points, 1 k-point for the optics, 28 empty bands): 55 s on 4 vCPUs (Intel Xeon).", "Together these used 15 vCPU-minutes."]}}